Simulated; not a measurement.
{"formula": "Zr(PO4)F", "space_group": "C2/c", "property": "point defect", "of": {"defect": "S on F's site"}, "method": {"name": "HSE06 supercell at one k-point, with the atoms held where r²SCAN left them after a search in PBEsol, and corrected for its size", "program": "VASP 6.6.1, with our DFT code for the band gap and the permittivities, and pydefect 0.10.1 for the correction"}, "notes": ["Charges from +3 to −1 were calculated, in a supercell of 70 atoms whose images lie 10.7 Å apart. There, at one mean-value k-point, away from Γ, VASP relaxed 17 defect structures with PBEsol, and then, with r²SCAN, the best at each charge that the defect held. A relaxation stops, often at its first step in the second functional, once it is predicted to gain under 4 meV more in the first or 8 meV in the second, and that gain is counted. One that runs out of steps may have up to 50 meV left. The size correction (after Kumagai and Oba) uses a static permittivity of 7.9 to 10.6 by axis.", "The remaining notes are on the crystal's structure and ground state.", "The gap in r²SCAN is typically 20 to 30% too narrow, by our tests."], "caution": "Some of these results are doubtful; see the notes after them.", "values": {"host_band_gap_eV": 6.13, "stable_charges": [3, 1, 0, -1], "further_charges_may_be_stable": true, "transition_levels": [{"charges": "+3/+1", "above_valence_band_eV": 1.57, "below_conduction_band_eV": 4.56}, {"charges": "+1/0", "above_valence_band_eV": 2.02, "below_conduction_band_eV": 4.11}, {"charges": "0/-1", "above_valence_band_eV": 2.81, "below_conduction_band_eV": 3.32}]}, "structure": {"cell": {"a": 7.717, "b": 7.373, "c": 7.715, "beta": 117.81}, "sites": [["Zr", "4c", 0.25, 0.25, 0], ["P", "4e", 0, 0.1303, 0.25], ["O", "8f", 0.0978, 0.2494, 0.1585], ["O", "8f", 0.1553, 0.0084, 0.408], ["F", "4e", 0, 0.6632, 0.25]], "relaxed_in": "r²SCAN", "starting_structure": "a guess, made by putting other elements into another crystal's structure, and relaxing or resizing it with learned potentials"}, "ground_state": {"method": "r²SCAN", "program": "our DFT code", "energy_above_hull_meV_per_atom": 7, "magnetic_order": "none"}, "notes_on_the_results": {"notes": ["VASP then ran HSE06 on five of the defect's structures and on the perfect cell, with the atoms held. Those are the states that were stable in r²SCAN or might become so, and the hybrid hasn't tested any other charge. The valence-band top is the perfect cell's highest level, moved by r²SCAN's step from its k-point to the true top, and the gap of 6.1 eV is HSE06's by our DFT code.", "As the Fermi level rises through the gap, the defect's charge goes from +3 to +1, then 0, then −1. (+3/+1) lies 1.57 eV above the valence-band top and 4.56 eV below the conduction-band bottom. It takes more than one electron at once, but there the charge +2 lies 0.06 eV higher, so near that a negative U isn't shown. (+1/0) lies 2.02 eV above the valence-band top and 4.11 eV below the conduction-band bottom. (0/−1) lies 2.81 eV above the valence-band top and 3.32 eV below the conduction-band bottom.", "Counting from the valence-band top, the study from r²SCAN's energies, in the same gap, has (+3/+2) at 1.43 eV; (+2/+1) at 1.57 eV; (+1/0) at 1.88 eV; (0/−1) at 2.79 eV.", "At a charge of −1, it has 2 Zr at 2.34 Å, where F had 2 Zr at 2.09 Å, and lies 0.5 Å off the site. At a charge of 0, with one unpaired electron and 81% of the atoms' spin on one S, it has 2 Zr at 2.52 Å and 5 O at 2.90 to 3.04 Å, where F had 2 Zr at 2.09 Å and 3 O at 2.91 to 3.01 Å, and lies 0.5 Å off the site. At a charge of +1, it has 1 O at 1.75 Å, where F had 2 Zr at 2.09 Å (of which 2 Zr are now 2.66 Å away), and lies 1.0 Å off the site. At a charge of +3, it has 2 O at 1.65 to 1.68 Å, where F had 2 Zr at 2.09 Å (of which 2 Zr are now 2.80 to 4.26 Å away), and lies 2.0 Å off the site.", "At a charge of +2, HSE06 leaves a force of 0.7 eV/Å, net of any in the perfect cell, on an atom of a localised state that misses being stable by 0.06 eV, so that state might gain up to some tenths of an eV by relaxing.", "No charge more positive than +3 was calculated, though it may reach one, so a level may be missing. At a charge of +3 it has moved so far that it is really an interstitial beside a vacancy. Only the nearest neighbours are listed, so longer bonds may be left out.", "HSE06 often makes so wide a gap too narrow, by a few tenths of an eV or, in the widest, by over 2 eV, so levels may lie further from one edge or both than is given, and one just inside the true gap may be missed."], "on_the_method": {"known_error": "Only two deep acceptors' levels were checked, which were 0.06 and 0.13 eV deeper than measured."}}, "run_times": {"this_property": ["Our DFT code, r²SCAN single point (14 atoms, 45 k-points): 8 s on 4 vCPUs (Intel Xeon).", "Our DFT code, HSE06 single point with band energies (14 atoms, 45 k-points, bands at 5 k-points): 53 s on 16 vCPUs (Intel Xeon).", "Our DFT code, r²SCAN single point with band energies (14 atoms, 96 k-points, bands at 4 k-points): 11 s on 4 vCPUs (Intel Xeon).", "Our DFT code, r²SCAN DFPT Γ-point phonons, permittivity and Born charges with their ground state (14 atoms, 45 k-points, further k-points of its own for the field's response): 35 s on 16 vCPUs (Intel Xeon).", "pydefect, finite-size charge corrections, 22 runs: 1 to 3 s each on 4 vCPUs, summing to 47 s.", "Its runs, timed or not, include those on the perfect crystal, and the semilocal search for the defect's structures."]}}